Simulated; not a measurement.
{"formula": "Bi3InMo2O12", "space_group": "C2/c", "property": "point defect", "of": {"defect": "N on O's site", "site": ["O", "8f", 0.0854, 0.477, 0.0869]}, "method": {"name": "DD-RSH-CAM supercell at one k-point, with the atoms held where r²SCAN left them after a search in PBEsol, and corrected for its size", "program": "VASP 6.6.1, with our DFT code for the band gap and the permittivities, and pydefect 0.10.1 for the correction", "known_error": "Four deep acceptors' levels were 0.4 to 1.2 eV deeper than measured."}, "notes": ["Only the nearest neighbours are listed, so longer bonds may be left out.", "The remaining notes are on the crystal's structure and ground state.", "With spin–orbit coupling a gap in r²SCAN is usually too narrow, so it needn't be nearer the real one than the gap without."], "caution": "Some of these results are doubtful; see the notes after them.", "values": {"host_band_gap_eV": 4.71, "stable_charges": null, "transition_levels": [{"charges": "+3/+2", "above_valence_band_eV": 1.39, "below_conduction_band_eV": 3.32}, {"charges": "+2/-1", "above_valence_band_eV": null, "below_conduction_band_eV": null}]}, "structure": {"cell": {"a": 17.058, "b": 11.62, "c": 5.37, "beta": 104.87}, "sites": [["Bi", "4e", 0, 0.1601, 0.25], ["Bi", "8f", 0.1563, 0.3822, 0.4352], ["In", "4e", 0, 0.5937, 0.25], ["Mo", "8f", 0.1683, 0.1276, 0.9274], ["O", "8f", 0.0516, 0.2921, 0.5255], ["O", "8f", 0.0854, 0.477, 0.0869], ["O", "8f", 0.0957, 0.0428, 0.7197], ["O", "8f", 0.1159, 0.2146, 0.118], ["O", "8f", 0.2163, 0.2126, 0.7381], ["O", "8f", 0.2466, 0.045, 0.1326]], "relaxed_in": "r²SCAN", "starting_structure": "a guess, made by putting other elements into another crystal's structure, and relaxing or resizing it with learned potentials"}, "ground_state": {"method": "r²SCAN", "program": "our DFT code", "energy_above_hull_meV_per_atom": 0, "magnetic_order": "none"}, "notes_on_the_results": {"notes": ["Charges from +3 to −1 were calculated, in a supercell of 72 atoms whose images lie 10.6 Å apart. There, at one mean-value k-point, away from Γ, VASP relaxed 21 defect structures with PBEsol, and then, with r²SCAN, the best at each charge that the defect held. A relaxation stops, often at its first step in the second functional, once it is predicted to gain under 4 meV more in the first or 8 meV in the second, and that gain is counted. One that runs out of steps may have up to 50 meV left. The size correction (after Kumagai and Oba) uses a static permittivity of 21 to 27 by axis. Of three sites it is on the one that is lowest at a charge of −1, by 0.09 and 0.20 eV in PBEsol. Its other charges were started only there, and on another site its levels may differ. Of the six sites that O has, only three were calculated.", "VASP then ran DD-RSH-CAM on six of the defect's structures and on the perfect cell, with the atoms held. Those are the states that were stable in r²SCAN or might become so, and the hybrid hasn't tested any other charge. The valence-band top is the perfect cell's highest level, moved by r²SCAN's step from its k-point to the true top, and the gap of 4.7 eV is DD-RSH-CAM's by our DFT code. These values leave out spin–orbit coupling, which narrows the ground state's gap by 0.15 eV. DD-RSH-CAM's share of exact exchange falls from 100% at short range to 20% at long range, which is the inverse of the crystal's electronic permittivity, and is half way between at 0.4 Å. Where a band edge is made of d levels whose shell isn't full, DD-RSH-CAM's gap can be far too wide: by 1 to 3 eV in the monoxides from MnO to NiO (Liu et al., 2020, J. Phys.: Condens. Matter 32, 015502). In our tests it is 0.7 eV too wide in TiO₂, whose shell is empty, and in LiCoO₂, whose cobalt has no moment, it is 6.5 eV where HSE06 gives 4.2.", "The study in r²SCAN has these doubts. The closed shell at a charge of +1 came out unstable beside a stable open one, from whose structure it wasn't started. So a lower form or spin of it may have been missed, and its energy and levels aren't settled. The hybrid ran only on its structures, so a level beside a charge of +1 isn't settled here either.", "As the Fermi level rises through the gap, the defect's charge seems to go from +3 to +2, then −1. (+3/+2) lies 1.39 eV above the valence-band top and 3.32 eV below the conduction-band bottom. (+2/−1) isn't settled, and came out 1.97 eV above the valence-band top and 2.74 eV below the conduction-band bottom. It takes more than one electron at once (negative U), and there the charge +1 lies 0.32 eV higher and 0 lies 0.37 eV higher.", "Counting from the valence-band top, the study from r²SCAN's energies, in HSE06's gap of 4.0 eV, has (+3/+2) at 0.82 eV; (+2/−1) at 1.35 eV. That puts (+3/+2) 3.14 eV and (+2/−1) 2.61 eV below HSE06's conduction-band bottom. Not all of that study's levels are settled.", "At a charge of −1, it has 2 In at 2.15 to 2.27 Å and 2 Bi at 2.18 to 2.22 Å, where O had 2 In at 2.17 to 2.32 Å and 2 Bi at 2.24 to 2.30 Å. At a charge of +2, with one unpaired electron and 80% of the atoms' spin on one N and one O, it has 1 O at 1.36 Å, 1 In at 2.30 Å and 1 Bi at 2.32 Å, where O had 2 In at 2.17 to 2.32 Å and 2 Bi at 2.24 to 2.30 Å (of which 1 Bi is now 2.50 Å away and 1 In is now 2.95 Å away), and one O atom has moved 1.4 Å towards the defect's site. At a charge of +3, it has 1 O at 1.25 Å and 2 Bi at 2.38 to 2.49 Å, where O had 2 In at 2.17 to 2.32 Å and 2 Bi at 2.24 to 2.30 Å (of which 2 In are now 2.95 to 3.30 Å away), and lies 0.9 Å off the site, and one O atom has moved 1.1 Å towards the defect's site.", "At a charge of +3, DD-RSH-CAM leaves a force of 2.4 eV/Å, net of any in the perfect cell, on an atom, so that state might gain up to some tenths of an eV by relaxing.", "The remaining notes are on the crystal's structure and ground state.", "The ground state's band edges weren't searched for again with spin–orbit coupling, so its gap with that may be too wide.", "Without spin–orbit coupling, a wide gap in r²SCAN of an oxide of Bi is typically within about 10% of the measured edge of absorption."]}, "run_times": {"this_property": ["Our DFT code, r²SCAN DFPT permittivity and Born charges with their ground state (36 atoms, 24 k-points, further k-points of its own for the field's response): 33 s on 16 vCPUs (AMD EPYC).", "Our DFT code, RPA@r²SCAN dielectric matrix at one q-point with its ground state (36 atoms, 2 k-points, 2,146 empty bands, 100 eV screening cutoff): 75 s on 16 vCPUs (AMD EPYC).", "Our DFT code, DD-RSH-CAM single point (36 atoms, 12 k-points): 90 s on 16 vCPUs (AMD EPYC).", "Our DFT code, DD-RSH-CAM's screened stand-in single point with band energies (36 atoms, 12 k-points, bands at 4 k-points): 2.8 min on 16 vCPUs (AMD EPYC).", "Our DFT code, r²SCAN single point (36 atoms, 24 k-points): 15 s on 4 vCPUs (AMD EPYC).", "Our DFT code, r²SCAN single point (36 atoms, 105 k-points): 13 s on 16 vCPUs (AMD EPYC).", "Our DFT code, HSE06 single point with band energies (36 atoms, 12 k-points, bands at 4 k-points): 4.5 min on 16 vCPUs (Intel Xeon).", "Our DFT code, r²SCAN single point with band energies (36 atoms, 45 k-points, bands at 4 k-points): 21 s on 16 vCPUs (Intel Xeon).", "Our DFT code, r²SCAN DFPT Γ-point phonons, permittivity and Born charges with their ground state (36 atoms, 24 k-points, further k-points of its own for the field's response): 4.0 min on 16 vCPUs (Intel Xeon).", "pydefect, finite-size charge corrections, 35 runs: 2 to 3 s each on 4 vCPUs, summing to 83 s.", "Its runs, timed or not, include those on the perfect crystal, and the semilocal search for the defect's structures."]}}